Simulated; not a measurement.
{"formula": "LaMo2O6", "space_group": "P2_1", "property": "band gap and magnetic moments under pressure", "method": {"name": "r²SCAN+U (U = 2.7 eV on Mo), from cells of slightly less and more volume with the shape and atoms relaxed, at 0 K", "program": "dft", "known_error": "In our tests of r²SCAN on nine mostly stiff crystals without moments, the gap's dE/d ln V was on average 1.0 eV from the measured one and its dE/dP 7 meV per GPa, though a soft crystal's error per GPa can be many times that, and those tests say nothing of a magnet's slopes."}, "notes": ["The remaining notes are on the crystal's structure and ground state.", "The gap in r²SCAN+U may be too narrow, but a U on Mo or W can also open a gap in a crystal that is really a metal.", "r²SCAN+U can choose the wrong magnetic order, or give one to a crystal that really has none.", "With a U, an order of the d orbitals can distort a crystal far more than it really does."], "caution": "Some of these results are doubtful; see the notes after them.", "structure": {"cell": {"a": 5.104, "b": 9.435, "c": 5.221, "beta": 91.21}, "sites": [["La", "2a", 0.0082, 0, 0.2521], ["Mo", "2a", 0.4919, 0.3441, 0.2457], ["Mo", "2a", 0.4941, 0.6677, 0.254], ["O", "2a", 0.2774, 0.32, 0.9374], ["O", "2a", 0.283, 0.0019, 0.8629], ["O", "2a", 0.2833, 0.5149, 0.3884], ["O", "2a", 0.2835, 0.1922, 0.4489], ["O", "2a", 0.295, 0.8241, 0.419], ["O", "2a", 0.3056, 0.6807, 0.9415]], "relaxed_in": "r²SCAN+U (U = 2.7 eV on Mo)", "starting_structure": "a calculated one from the Alexandria database"}, "values": {"gap_slope_with_pressure_meV_per_GPa": -9.5, "gap_slope_with_log_volume_eV": 1.18, "least_direct_gap_slope_with_log_volume_eV": 0.89, "log_moment_slope_with_log_volume": 0.22, "hydrostatic_bulk_modulus_GPa": 124}, "ground_state": {"method": "r²SCAN+U", "program": "dft", "energy_above_hull_meV_per_atom": 71, "band_gap_eV": 1.54, "magnetic_order": "antiferromagnetic"}, "notes_on_the_results": {"notes": ["With 2% less and more volume (steps of 0.02 in ln V), and the shape and atoms relaxed, in the same magnetic order, the pressure changes by +2.56 and −2.41 GPa, which is a bulk modulus of 124 GPa. Each 1% of volume changes a by 0.64%, b by 0.16% and c by 0.20%, and the angles too.", "The r²SCAN+U gap changes by −21 meV when squeezed and by +26 meV when stretched, so dE/d ln V is 1.18 eV and dE/dP is −9.5 meV per GPa.", "The least direct gap changes by −16 meV when squeezed and by +19 meV when stretched, so its dE/d ln V is 0.89 eV and its dE/dP is −7.2 meV per GPa.", "The integral of the spin density's size, which is 0.35 μB per atom, changes by −0.40% when squeezed and by +0.47% when stretched, so d ln m/d ln V is 0.22.", "A slope of under 1 eV in the volume is within the method's error, so even its sign is unsure.", "The remaining notes are on the crystal's structure and ground state.", "The crystal's relaxation began in space group P-31m with 9 atoms in the primitive cell, and didn't keep that symmetry.", "Against the structure on which the magnetic orders were first compared, the lowest one's relaxation shifts atoms by up to 0.11 Å.", "A U works against bonds between atoms of Mo or W, and favours moments in their place. In this crystal, atoms of Mo or W have moments, and their polyhedra share edges or faces. Not all such neighbours really bond. But if these do, their moments, their couplings and the gap may be false, and a form with shorter bonds may be more stable. An oxide may also seem much more stable than it is: of 36 with such moments, the U lowered the energy above the hull in 28, and by over 100 meV per atom in 11."]}, "run_times": {"this_property": ["r²SCAN+U relaxation in a fixed cell, 7 runs (36 atoms, 90 k-points, spin-polarised): from 64 s (1 step) to 5.8 min (10 steps) on 16 vCPUs, summing to 27 min.", "r²SCAN+U single point with band energies, 3 runs (36 atoms, 90 k-points, bands at 43 k-points, spin-polarised): 75 to 98 s each on 16 vCPUs (AMD EPYC), summing to 4.4 min.", "Together these used 8.4 vCPU-hours."]}}